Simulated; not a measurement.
{"formula": "BaIn3Al", "space_group": "I4mm", "property": "orbital make-up of the electronic states", "method": {"name": "r²SCAN, with Löwdin's projections of the states", "program": "our DFT code", "known_error": "In our tests on 61 crystals, our DFT code and VASP agreed within 0.05 eV on a centre and 1 point on a share nine times in ten, but another choice of orbitals often changes a share by 10 to 60% of itself, and typically moves a centre by 0.1 eV, or by 0.3 for an early metal's d and 0.7 for a metal's p."}, "notes": ["Our DFT code projects the states on free atoms' orbitals, made orthogonal by Löwdin's method, and our own script averages over energy, so counts and shares are approximate.", "A shell's centre is the mean energy of the middle 80% of its filled states, over all its element's atoms, and its marks are the means around their 10% and 90% points. Its count includes its share of the bonds, so a formally empty shell has one too.", "Energies are from the Fermi level, and states are counted down to −17 eV. A shell may have gaps between its marks, so its centre is a mean and needn't be a level. Weight in a distant band can pull a mark far out, and the centre too.", "Densities of states are of both spins, and are converged to about 5%, except beside narrow peaks and in dips. Those at the Fermi level are averaged over about 0.1 eV, so beside a steep edge they take in its tail.", "The rest of the states lies in shells that aren't named, such as most elements' outer s, or in no orbital, as between the atoms. Most metals' empty p shells aren't projected on, so their neighbours' counts and shares take in part of that weight.", "The empty d shell of Ba is projected on for the shares, and not for the counts.", "The d shell of Ba is wide enough to take in part of the neighbours' states, so its weight at the Fermi level can be too high.", "These states are calculated without spin–orbit coupling, which would split Ba 5p and In 5p."], "values": {"filled_shells": {"Ba 5p": {"electrons_per_atom": 6.0, "centre_eV": -14.15, "lower_mark_eV": -14.3, "upper_mark_eV": -13.8}, "In 5s": {"electrons_per_atom": 1.1, "centre_eV": -5.7, "lower_mark_eV": -8.5, "upper_mark_eV": -2.0}, "In 5p": {"electrons_per_atom": 2.2, "centre_eV": -2.91, "lower_mark_eV": -7.6, "upper_mark_eV": -0.7}, "Al 3p": {"electrons_per_atom": 2.4, "centre_eV": -2.94, "lower_mark_eV": -7.3, "upper_mark_eV": -0.7}}, "states_at_the_fermi_level_per_eV_per_atom": 0.2, "mean_states_per_eV_per_atom_in_ranges_from_the_fermi_level": {"−1.5 to 0 eV": 0.41, "−0.3 to 0 eV": 0.24, "0 to 0.3 eV": 0.23, "0 to 1.5 eV": 0.43}, "shares_at_the_fermi_level_percent": {"In 5p": 47, "Al 3p": 18, "Ba 5d": 17, "In 5s": 13, "the rest": 5}, "states_at_the_fermi_level_per_eV_per_atom_of_its_element": {"Ba 5d": 0.16, "In 5s": 0.043, "In 5p": 0.16, "Al 3p": 0.18}}, "structure": {"cell": {"a": 4.915, "c": 11.739}, "sites": [["Ba", "2a", 0, 0, 0], ["In", "2a", 0, 0, 0.3903], ["In", "4b", 0, 0.5, 0.2457], ["Al", "2a", 0, 0, 0.6222]], "relaxed_in": "r²SCAN", "starting_structure": "a calculated one from the Alexandria database"}, "ground_state": {"method": "r²SCAN", "program": "our DFT code", "energy_above_hull_meV_per_atom": 1, "magnetic_order": "none"}, "notes_on_the_results": {"notes": ["Within 1.5 eV of the Fermi level the density of states, per eV and atom and averaged over about 0.1 eV, is highest (0.79) at +1.20 eV. Within 1.5 eV of the Fermi level it is lowest (0.19) at +0.05 eV."]}, "run_times": {"this_property": ["Our DFT code, r²SCAN single point with density of states, 2 runs (5 atoms, 8×8×8 k-mesh, 15×15×15 k-mesh for the density of states): 54 to 78 s each on 4 vCPUs (AMD EPYC).", "Of these, the runs added for the analysis of the shells (methods run: r²SCAN) used 5.2 vCPU-minutes.", "Of these, the runs added for the analysis of the Fermi level (methods run: r²SCAN) used 3.6 vCPU-minutes.", "A calculation may also rest on runs that weren't added for it."]}}